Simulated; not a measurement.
{"material": "LaB₆ on InGaAs₂(110)", "family": "metallic compounds on III–V and II–VI semiconductors", "design": {"semiconductor": "InGaAs2", "face": "(110)", "contact": "LaB6"}, "name": "LaB₆ on InGaAs₂(110)", "semiconductor": "InGaAs2", "semiconductor_face": "(110)", "contact": "LaB6", "contact_structure": "relaxed from COD 2104747", "contact_space_group": "Pm-3m", "spin": "none, so any magnetic order is left out", "terminating_element": null, "segregated_element": null, "method": "Periodic cells of alternating semiconductor and contact, each with two interfaces and its own orientation of the contact, which takes the strain. The learned potential PET-MAD chose each cell's endings and arrangement. Our DFT code then relaxed all but the semiconductor's middle in r²SCAN (PAW, 480 eV). A barrier joins r²SCAN's Fermi level to the bulk's HSE06 band edges through the electrostatic potential in that middle, with spin–orbit coupling in the valence edge. It and the interface energy are means of the cell's two interfaces. The interface energy is against the bulk semiconductor and the strained contact, whose strain energy is the learned potential's, at the chemical potentials given, which are in the middle of any range that is left free, and against the pure element for any added atoms. That with no reservoir has each cell at the potentials that favour it least, of those that the two crystals allow with the difference between the two mixed elements held as given. A relaxation has settled once its forces are under 0.12 eV/Å and the next step promises under 0.03 eV, or once they are under 0.35 eV/Å and two steps have gained under 0.03 eV.", "check_against_measurements": {"summary": "This method failed its comparison with measurements on such contacts. Against 47 published barriers of cleanly laid contacts on III–V crystals, nearly all pure metals and two on an antimony-covered face, it was 0.30 eV off (root mean square), and 0.19 eV too low on average. The difference between two contacts on one crystal was 0.22 eV off, which is worse than the 0.17 eV of predicting none, though the difference between two semiconductors under one metal did beat that. These compounds, the ordered alloys and interface energies are unchecked. So these values are this method's, and aren't known to be a real contact's.", "properties": {}}, "notes": ["arsenic's chemical potential is against its layers as r²SCAN relaxed them, which lie much further apart than in grey arsenic", "every interface is clean and at 0 K; the search lets the outer 3 to 4 Å of each crystal mix, which for a reactive metal can take up most or all of the contact, as that may be only 11 Å thick", "the search is short and can miss the lowest arrangement, and the barriers have no image lowering or band bending", "the k-mesh is shifted to leave out the zone's centre, so states at a band's very edge aren't sampled; a negative barrier means that the Fermi level lies in the band, and its size is rough", "VASP supplied the band edges' small steps from the k-mesh to the true extrema, and the spin–orbit shift", "the two mixed elements' chemical potentials differ as the energies of formation of InAs and GaAs do, or as nearly as the contact allows", "InGaAs₂ is an ordered crystal, which stands for the alloy with equal parts"], "caution": "Some of these results are doubtful; see the notes after them.", "electron_barrier_eV": 0.18, "hole_barrier_eV": 0.34, "hse06_band_gap_eV": 0.52, "interface_energy_J_per_m2": 1.12, "interface_energy_with_no_reservoir_J_per_m2": 2.18, "values_are": "means over the cells", "cells_without_a_result": 0, "barrier_standard_error_eV": 0.24, "barrier_standard_error_is": "from these cells' scatter", "chemical_potentials_against_the_elements_eV": {"In": -0.36, "Ga": -0.49, "As": -0.36, "La": -2.2, "B": -0.37}, "cells": [{"contact_face": "(100)", "contact_strains_percent": [6.1, 0.8], "area_angstrom2": 73.8, "formula": "As42B72Ga20In20La18", "electron_barrier_eV": -0.06, "hole_barrier_eV": 0.58, "interface_energy_J_per_m2": 0.95, "rough_electron_barriers_at_the_semiconductors_upper_and_lower_faces_from_the_field_in_its_middle_eV": [-0.29, 0.16], "k_mesh": [4, 2, 1], "largest_force_eV_per_angstrom": 0.02, "relaxation_settled": true, "thickest_mixed_layer_angstrom": 2.7, "contact_atoms": 90, "contact_atoms_over_3.6_angstrom_from_the_semiconductors": 42, "structure_from_the_learned_potential": {"lattice_angstrom": [[0.0, 5.92, 0.0], [-12.462, 0.0, 0.0], [-3.343, -0.058, 43.661]], "species": ["B", "B", "B", "B", "B", "B", "B", "B", "B", "B", "B", "B", "B", "B", "B", "B", "B", "B", "B", "B", "La", "La", "La", "La", "As", "As", "As", "As", "Ga", "Ga", "As", "As", "In", "In", "Ga", "As", "In", "As", "In", "As", "In", "Ga", "Ga", "Ga", "As", "As", "As", "As", "In", "As", "In", "As", "In", "Ga", "As", "Ga", "As", "Ga", "As", "As", "In", "As", "In", "As", "In", "Ga", "As", "Ga", "As", "Ga", "As", "As", "In", "As", "In", "As", "In", "Ga", "As", "Ga", "As", "Ga", "As", "As", "As", "As", "In", "In", "In", "Ga", "Ga", "Ga", "As", "As", "As", "In", "As", "As", "La", "La", "In", "In", "As", "Ga", "Ga", "As", "As", "As", "La", "La", "La", "La", "B", "B", "B", "B", "B", "B", "B", "B", "B", "B", "B", "B", "B", "B", "B", "B", "B", "B", "B", "B", "B", "B", "B", "B", "La", "La", "La", "La", "B", "B", "B", "B", "B", "B", "B", "B", "B", "B", "B", "B", "B", "B", "B", "B", "B", "B", "B", "B", "B", "B", "B", "B", "La", "La", "La", "La", "B", "B", "B", "B"], "cartesian_positions_angstrom": [[-6.225, 4.356, -17.555], [-7.504, 3.181, -17.534], [-6.228, 6.14, -17.534], [-7.506, 1.394, -17.515], [-10.628, 4.351, -17.492], [-4.398, 6.144, -17.519], [-4.396, 4.366, -17.515], [-9.338, 1.399, -17.494], [-1.282, 3.186, -17.491], [-12.455, 4.354, -17.488], [-9.338, 3.174, -17.494], [-3.112, 3.194, -17.497], [-10.628, 0.223, -17.478], [-3.112, 1.403, -17.49], [-12.45, 0.23, -17.466], [-1.282, 1.412, -17.462], [-5.337, 5.246, -16.325], [-8.381, 2.29, -16.284], [-2.223, 2.321, -16.254], [-11.531, 5.224, -16.247], [-5.315, 2.284, -15.641], [-8.577, 5.243, -15.533], [-1.99, 5.251, -15.481], [-11.489, 2.235, -15.173], [-5.405, 5.172, -14.327], [-8.462, 2.386, -14.272], [-2.136, 2.263, -14.218], [-11.528, 5.193, -14.222], [-6.915, 0.827, -13.03], [-3.702, 3.825, -12.872], [-5.132, 2.015, -11.813], [-11.038, 1.656, -11.762], [-8.976, 5.919, -11.551], [-3.188, 6.07, -11.314], [-0.531, 0.596, -10.781], [-8.351, 4.494, -9.403], [-6.112, 3.057, -9.506], [-0.053, 4.616, -9.299], [-10.474, 2.942, -9.489], [-4.006, 4.576, -9.236], [-1.999, 2.832, -9.356], [-8.318, 5.92, -7.304], [-12.456, 5.915, -7.215], [-4.146, 5.937, -7.218], [-6.232, 1.403, -7.391], [-10.4, 1.388, -7.333], [-2.062, 1.34, -7.216], [-8.308, 4.557, -5.193], [-10.385, 2.96, -5.193], [-4.154, 4.557, -5.193], [-6.231, 2.96, -5.193], [-12.462, 4.557, -5.193], [-2.077, 2.96, -5.193], [-8.308, 0.0, -3.116], [-10.385, 1.363, -3.116], [-4.154, 0.0, -3.116], [-6.231, 1.363, -3.116], [-12.462, 0.0, -3.116], [-2.077, 1.363, -3.116], [-8.308, 4.557, -1.038], [-10.385, 2.96, -1.038], [-4.154, 4.557, -1.038], [-6.231, 2.96, -1.038], [-12.462, 4.557, -1.038], [-2.077, 2.96, -1.038], [-8.308, 0.0, 1.038], [-10.385, 1.363, 1.038], [-4.154, 0.0, 1.038], [-6.231, 1.363, 1.038], [-12.462, 0.0, 1.038], [-2.077, 1.363, 1.038], [-8.308, 4.557, 3.116], [-10.385, 2.96, 3.116], [-4.154, 4.557, 3.116], [-6.231, 2.96, 3.116], [-12.462, 4.557, 3.116], [-2.077, 2.96, 3.116], [-8.308, 0.0, 5.193], [-10.385, 1.363, 5.193], [-4.154, 0.0, 5.193], [-6.231, 1.363, 5.193], [-12.462, 0.0, 5.193], [-2.077, 1.363, 5.193], [-8.357, 4.491, 7.135], [-12.428, 4.457, 7.185], [-4.147, 4.598, 7.355], [-6.215, 2.99, 7.241], [-2.091, 2.908, 7.352], [-10.385, 2.801, 7.394], [-8.33, 5.814, 9.152], [-0.03, 5.831, 9.15], [-4.096, 6.05, 9.394], [-6.38, 1.48, 9.441], [-2.011, 1.437, 9.562], [-10.288, 1.335, 9.703], [-8.199, 3.442, 10.464], [-0.104, 4.154, 11.19], [-4.469, 5.113, 11.67], [-0.175, 1.196, 12.035], [-7.055, 0.611, 12.29], [-2.522, 3.489, 12.394], [-10.721, 4.316, 13.113], [-8.151, 3.425, 13.117], [-3.57, 0.964, 13.208], [-8.71, 5.477, 14.549], [-5.385, 2.21, 14.551], [-2.176, 5.263, 14.62], [-11.856, 2.298, 14.703], [-8.694, 2.258, 15.957], [-2.359, 2.273, 15.973], [-5.513, 5.197, 15.995], [-11.772, 5.248, 16.095], [-5.493, 2.178, 16.609], [-8.71, 5.162, 16.626], [-2.402, 5.221, 16.658], [-11.761, 2.269, 16.71], [-6.446, 3.11, 17.817], [-7.734, 4.3, 17.838], [-7.739, 6.071, 17.839], [-6.451, 1.329, 17.838], [-4.622, 3.112, 17.848], [-3.337, 4.305, 17.86], [-3.342, 6.088, 17.875], [-4.62, 1.332, 17.878], [-9.558, 6.086, 17.892], [-1.505, 4.323, 17.902], [-1.515, 6.103, 17.91], [-0.228, 1.37, 17.925], [-9.567, 4.306, 17.91], [-10.846, 1.36, 17.924], [-0.218, 3.147, 17.931], [-10.848, 3.138, 17.934], [-5.547, 2.232, 19.08], [-2.443, 5.196, 19.111], [-8.622, 5.191, 19.1], [-11.768, 2.246, 19.144], [-2.403, 2.234, 20.027], [-11.74, 5.194, 20.061], [-8.609, 2.231, 19.992], [-5.517, 5.187, 20.018], [-2.433, 5.194, 20.791], [-11.769, 2.238, 20.805], [-8.631, 5.195, 20.774], [-5.541, 2.239, 20.771], [-3.335, 6.086, 22.027], [-0.218, 3.123, 22.036], [-9.555, 6.083, 22.009], [-6.443, 3.125, 22.017], [-3.334, 4.308, 22.032], [-0.218, 1.348, 22.032], [-9.554, 4.309, 22.014], [-6.442, 1.347, 22.015], [-1.515, 6.082, 22.029], [-10.854, 3.12, 22.033], [-7.731, 6.081, 22.011], [-4.626, 3.121, 22.021], [-1.515, 4.31, 22.035], [-10.853, 1.35, 22.03], [-7.732, 4.309, 22.016], [-4.626, 1.351, 22.019], [-2.428, 5.201, 23.268], [-11.771, 2.23, 23.264], [-8.639, 5.198, 23.241], [-5.536, 2.232, 23.258], [-2.399, 2.231, 24.167], [-11.763, 5.187, 24.067], [-8.616, 2.231, 24.008], [-5.488, 5.195, 24.085], [-2.426, 5.2, 24.948], [-11.773, 2.226, 24.931], [-8.643, 5.199, 24.907], [-5.539, 2.234, 24.943]]}, "structure_relaxed_in_r2scan": {"lattice_angstrom": [[0.0, 5.92, 0.0], [-12.462, 0.0, 0.0], [-3.316, -0.008, 43.676]], "species": ["B", "B", "B", "B", "B", "B", "B", "B", "B", "B", "B", "B", "B", "B", "B", "B", "B", "B", "B", "B", "La", "La", "La", "La", "As", "As", "As", "As", "Ga", "Ga", "As", "As", "In", "In", "Ga", "As", "In", "As", "In", "As", "In", "Ga", "Ga", "Ga", "As", "As", "As", "As", "In", "As", "In", "As", "In", "Ga", "As", "Ga", "As", "Ga", "As", "As", "In", "As", "In", "As", "In", "Ga", "As", "Ga", "As", "Ga", "As", "As", "In", "As", "In", "As", "In", "Ga", "As", "Ga", "As", "Ga", "As", "As", "As", "As", "In", "In", "In", "Ga", "Ga", "Ga", "As", "As", "As", "In", "As", "As", "La", "La", "In", "In", "As", "Ga", "Ga", "As", "As", "As", "La", "La", "La", "La", "B", "B", "B", "B", "B", "B", "B", "B", "B", "B", "B", "B", "B", "B", "B", "B", "B", "B", "B", "B", "B", "B", "B", "B", "La", "La", "La", "La", "B", "B", "B", "B", "B", "B", "B", "B", "B", "B", "B", "B", "B", "B", "B", "B", "B", "B", "B", "B", "B", "B", "B", "B", "La", "La", "La", "La", "B", "B", "B", "B"], "cartesian_positions_angstrom": [[-6.246, 4.307, -17.563], [-7.512, 3.146, -17.55], [-6.243, 6.096, -17.53], [-7.516, 1.34, -17.528], [-10.63, 4.305, -17.494], [-4.393, 6.107, -17.53], [-4.395, 4.32, -17.511], [-9.346, 1.34, -17.507], [-1.288, 3.156, -17.498], [-12.468, 4.316, -17.492], [-9.348, 3.132, -17.487], [-3.116, 3.158, -17.505], [-10.622, 0.175, -17.495], [-3.116, 1.351, -17.512], [-12.461, 0.187, -17.474], [-1.283, 1.363, -17.465], [-5.344, 5.2, -16.313], [-8.386, 2.238, -16.281], [-2.228, 2.277, -16.256], [-11.532, 5.192, -16.243], [-5.352, 2.233, -15.612], [-8.481, 5.197, -15.575], [-2.088, 5.226, -15.487], [-11.468, 2.228, -15.177], [-5.371, 5.146, -14.308], [-8.376, 2.356, -14.268], [-2.164, 2.217, -14.23], [-11.514, 5.186, -14.24], [-6.929, 0.728, -12.96], [-3.751, 3.671, -12.846], [-5.141, 1.889, -11.74], [-11.061, 1.678, -11.777], [-9.035, 5.915, -11.507], [-3.151, 5.921, -11.406], [-0.623, 0.733, -10.774], [-8.339, 4.483, -9.368], [-6.096, 3.033, -9.487], [-0.046, 4.703, -9.31], [-10.505, 2.974, -9.5], [-3.993, 4.549, -9.227], [-1.939, 2.858, -9.351], [-8.334, 5.923, -7.3], [-12.462, 5.932, -7.21], [-4.142, 5.931, -7.23], [-6.236, 1.387, -7.371], [-10.405, 1.404, -7.335], [-2.072, 1.348, -7.205], [-8.308, 4.557, -5.193], [-10.385, 2.96, -5.193], [-4.154, 4.557, -5.193], [-6.231, 2.96, -5.193], [-12.462, 4.557, -5.193], [-2.077, 2.96, -5.193], [-8.308, 0.0, -3.116], [-10.385, 1.363, -3.116], [-4.154, 0.0, -3.116], [-6.231, 1.363, -3.116], [-12.462, 0.0, -3.116], [-2.077, 1.363, -3.116], [-8.308, 4.557, -1.038], [-10.385, 2.96, -1.038], [-4.154, 4.557, -1.038], [-6.231, 2.96, -1.038], [-12.462, 4.557, -1.038], [-2.077, 2.96, -1.038], [-8.308, 0.0, 1.038], [-10.385, 1.363, 1.038], [-4.154, 0.0, 1.038], [-6.231, 1.363, 1.038], [-12.462, 0.0, 1.038], [-2.077, 1.363, 1.038], [-8.308, 4.557, 3.116], [-10.385, 2.96, 3.116], [-4.154, 4.557, 3.116], [-6.231, 2.96, 3.116], [-12.462, 4.557, 3.116], [-2.077, 2.96, 3.116], [-8.308, 0.0, 5.193], [-10.385, 1.363, 5.193], [-4.154, 0.0, 5.193], [-6.231, 1.363, 5.193], [-12.462, 0.0, 5.193], [-2.077, 1.363, 5.193], [-8.362, 4.503, 7.133], [-12.457, 4.442, 7.157], [-4.157, 4.62, 7.36], [-6.224, 2.997, 7.248], [-2.122, 2.904, 7.365], [-10.39, 2.814, 7.386], [-8.315, 5.848, 9.162], [-0.03, 5.788, 9.141], [-4.133, 6.094, 9.431], [-6.396, 1.539, 9.453], [-2.004, 1.451, 9.575], [-10.305, 1.355, 9.67], [-8.37, 3.498, 10.495], [-0.066, 4.159, 11.188], [-4.439, 5.114, 11.69], [-0.043, 1.19, 11.997], [-6.996, 0.654, 12.301], [-2.521, 3.398, 12.319], [-10.75, 4.324, 13.184], [-8.125, 3.447, 13.137], [-3.554, 0.926, 13.28], [-8.666, 5.47, 14.55], [-5.392, 2.212, 14.583], [-2.187, 5.194, 14.633], [-11.845, 2.252, 14.682], [-8.644, 2.26, 15.971], [-2.351, 2.26, 16.029], [-5.427, 5.178, 16.021], [-11.784, 5.246, 16.114], [-5.469, 2.186, 16.634], [-8.681, 5.16, 16.626], [-2.377, 5.214, 16.666], [-11.747, 2.266, 16.693], [-6.425, 3.121, 17.853], [-7.7, 4.295, 17.874], [-7.704, 6.074, 17.855], [-6.427, 1.314, 17.872], [-4.588, 3.126, 17.886], [-3.318, 4.295, 17.9], [-3.324, 6.092, 17.906], [-4.59, 1.323, 17.908], [-9.548, 6.083, 17.896], [-1.465, 4.314, 17.924], [-1.477, 6.109, 17.933], [-0.207, 1.357, 17.927], [-9.558, 4.304, 17.917], [-10.822, 1.342, 17.925], [-0.198, 3.152, 17.942], [-10.822, 3.143, 17.926], [-5.525, 2.226, 19.119], [-2.412, 5.2, 19.148], [-8.609, 5.185, 19.127], [-11.735, 2.243, 19.153], [-2.423, 2.238, 19.943], [-11.75, 5.199, 19.969], [-8.616, 2.242, 19.968], [-5.521, 5.194, 19.916], [-2.409, 5.199, 20.801], [-11.745, 2.24, 20.803], [-8.62, 5.201, 20.782], [-5.523, 2.24, 20.783], [-3.319, 6.096, 22.042], [-0.203, 3.137, 22.034], [-9.545, 6.096, 22.021], [-6.43, 3.137, 22.03], [-3.319, 4.303, 22.044], [-0.203, 1.343, 22.038], [-9.544, 4.302, 22.029], [-6.429, 1.342, 22.03], [-1.488, 6.094, 22.041], [-10.833, 3.137, 22.042], [-7.714, 6.097, 22.027], [-4.604, 3.136, 22.031], [-1.488, 4.305, 22.042], [-10.834, 1.341, 22.034], [-7.714, 4.302, 22.024], [-4.603, 1.343, 22.034], [-2.408, 5.203, 23.285], [-11.758, 2.238, 23.275], [-8.623, 5.201, 23.262], [-5.514, 2.238, 23.276], [-2.386, 2.238, 24.128], [-11.74, 5.197, 24.114], [-8.648, 2.24, 24.075], [-5.534, 5.202, 24.117], [-2.406, 5.203, 24.948], [-11.761, 2.233, 24.928], [-8.623, 5.199, 24.911], [-5.513, 2.244, 24.941]]}}, {"contact_face": "(110)", "contact_strains_percent": [0.8, 0.0], "area_angstrom2": 49.2, "formula": "As26B52Ga12In12La10", "electron_barrier_eV": 0.41, "hole_barrier_eV": 0.1, "interface_energy_J_per_m2": 1.3, "rough_electron_barriers_at_the_semiconductors_upper_and_lower_faces_from_the_field_in_its_middle_eV": [0.56, 0.27], "k_mesh": [4, 4, 1], "largest_force_eV_per_angstrom": 0.028, "relaxation_settled": true, "thickest_mixed_layer_angstrom": 0.0, "contact_atoms": 62, "contact_atoms_over_3.6_angstrom_from_the_semiconductors": 42, "structure_from_the_learned_potential": {"lattice_angstrom": [[4.154, 5.92, 0.0], [-4.154, 5.92, 0.0], [-0.018, -2.971, 39.876]], "species": ["La", "La", "B", "B", "B", "B", "B", "B", "B", "B", "B", "B", "B", "B", "La", "La", "B", "B", "B", "B", "As", "As", "As", "As", "Ga", "Ga", "As", "As", "In", "In", "Ga", "Ga", "As", "As", "As", "In", "As", "In", "Ga", "As", "Ga", "As", "As", "In", "As", "In", "Ga", "As", "Ga", "As", "As", "In", "As", "In", "Ga", "As", "Ga", "As", "As", "As", "In", "In", "Ga", "Ga", "As", "As", "As", "As", "In", "In", "La", "La", "B", "B", "B", "B", "B", "B", "B", "B", "B", "B", "B", "B", "B", "B", "B", "B", "La", "La", "B", "B", "B", "B", "B", "B", "B", "B", "B", "B", "B", "B", "La", "La", "B", "B", "B", "B", "B", "B", "B", "B"], "cartesian_positions_angstrom": [[2.088, 5.335, -17.352], [-2.066, 5.335, -17.352], [1.245, 8.314, -17.406], [1.245, 2.394, -17.406], [-1.232, 2.394, -17.408], [-1.232, 8.314, -17.407], [0.006, 9.197, -16.518], [0.006, 3.277, -16.518], [0.008, 1.512, -16.514], [0.008, 7.432, -16.514], [0.009, 4.527, -15.386], [0.009, 10.447, -15.386], [0.009, 6.291, -15.281], [0.009, 0.371, -15.281], [2.083, 8.281, -14.586], [-2.071, 8.282, -14.586], [1.281, 5.395, -14.569], [-2.873, 5.395, -14.569], [-1.263, 5.396, -14.566], [2.891, 5.396, -14.566], [0.008, 4.335, -13.21], [0.008, 10.255, -13.21], [2.085, 7.363, -11.579], [-2.07, 7.363, -11.579], [0.006, 11.991, -11.179], [0.006, 6.071, -11.179], [0.006, 4.536, -9.29], [0.006, 10.456, -9.29], [2.083, 8.865, -9.423], [-2.071, 8.865, -9.423], [0.003, 11.854, -7.242], [0.003, 5.934, -7.242], [-2.074, 7.301, -7.298], [2.08, 7.301, -7.298], [0.0, 10.478, -5.193], [-2.077, 8.88, -5.193], [0.0, 4.557, -5.193], [-2.077, 2.96, -5.193], [-4.154, 5.92, -3.116], [-2.077, 7.283, -3.116], [0.0, 5.92, -3.116], [2.077, 7.283, -3.116], [0.0, 10.478, -1.038], [-2.077, 8.88, -1.038], [0.0, 4.557, -1.038], [-2.077, 2.96, -1.038], [-4.154, 5.92, 1.038], [-2.077, 7.283, 1.038], [0.0, 5.92, 1.038], [2.077, 7.283, 1.038], [0.0, 10.478, 3.116], [-2.077, 8.88, 3.116], [0.0, 4.557, 3.116], [-2.077, 2.96, 3.116], [-4.154, 5.92, 5.193], [-2.077, 7.283, 5.193], [0.0, 5.92, 5.193], [2.077, 7.283, 5.193], [-0.002, 4.542, 7.239], [-0.003, 10.462, 7.24], [2.074, 8.867, 7.295], [-2.08, 8.867, 7.295], [-0.004, 11.783, 9.313], [-0.004, 5.862, 9.313], [-2.081, 7.236, 9.372], [2.073, 7.237, 9.372], [-0.007, 10.496, 11.38], [-0.007, 4.576, 11.38], [-2.085, 8.787, 11.484], [2.069, 8.787, 11.484], [-2.091, 5.378, 13.786], [2.063, 5.377, 13.786], [-1.308, 8.284, 13.9], [-1.308, 2.364, 13.899], [1.285, 2.364, 13.903], [1.285, 8.284, 13.903], [-0.013, 1.471, 14.455], [-0.013, 7.391, 14.455], [-0.012, 3.242, 14.514], [-0.011, 9.162, 14.514], [-0.012, 0.288, 15.666], [-0.012, 6.208, 15.666], [-0.011, 4.449, 15.682], [-0.011, 10.369, 15.682], [2.906, 5.343, 16.57], [-1.248, 5.343, 16.57], [-2.929, 5.343, 16.57], [1.225, 5.343, 16.571], [-2.08, 8.308, 16.55], [2.074, 8.309, 16.549], [-0.009, 10.387, 17.455], [-0.009, 4.467, 17.455], [-0.011, 0.313, 17.443], [-0.011, 6.234, 17.443], [-0.01, 9.19, 18.649], [-0.01, 3.27, 18.649], [-0.01, 7.43, 18.642], [-0.01, 1.51, 18.642], [-1.248, 8.307, 19.528], [-1.248, 2.387, 19.528], [1.228, 8.307, 19.53], [1.228, 2.387, 19.53], [-2.08, 5.333, 19.526], [2.074, 5.333, 19.526], [-0.009, 7.427, 20.403], [-0.009, 1.507, 20.403], [-0.011, 9.186, 20.409], [-0.011, 3.266, 20.409], [-0.011, 6.229, 21.593], [-0.011, 0.308, 21.593], [-0.011, 4.464, 21.594], [-0.01, 10.384, 21.594]]}, "structure_relaxed_in_r2scan": {"lattice_angstrom": [[4.154, 5.92, 0.0], [-4.154, 5.92, 0.0], [-0.013, -2.986, 39.812]], "species": ["La", "La", "B", "B", "B", "B", "B", "B", "B", "B", "B", "B", "B", "B", "La", "La", "B", "B", "B", "B", "As", "As", "As", "As", "Ga", "Ga", "As", "As", "In", "In", "Ga", "Ga", "As", "As", "As", "In", "As", "In", "Ga", "As", "Ga", "As", "As", "In", "As", "In", "Ga", "As", "Ga", "As", "As", "In", "As", "In", "Ga", "As", "Ga", "As", "As", "As", "In", "In", "Ga", "Ga", "As", "As", "As", "As", "In", "In", "La", "La", "B", "B", "B", "B", "B", "B", "B", "B", "B", "B", "B", "B", "B", "B", "B", "B", "La", "La", "B", "B", "B", "B", "B", "B", "B", "B", "B", "B", "B", "B", "La", "La", "B", "B", "B", "B", "B", "B", "B", "B"], "cartesian_positions_angstrom": [[2.08, 5.368, -17.306], [-2.074, 5.368, -17.306], [1.25, 8.327, -17.372], [1.25, 2.407, -17.372], [-1.243, 2.407, -17.372], [-1.243, 8.327, -17.372], [0.003, 9.211, -16.468], [0.003, 3.291, -16.468], [0.003, 1.525, -16.468], [0.003, 7.445, -16.468], [0.003, 4.519, -15.318], [0.003, 10.439, -15.318], [0.003, 6.306, -15.232], [0.003, 0.386, -15.232], [2.08, 8.318, -14.517], [-2.074, 8.318, -14.517], [1.264, 5.407, -14.524], [-2.89, 5.407, -14.524], [-1.257, 5.408, -14.524], [2.897, 5.407, -14.524], [0.003, 4.284, -13.146], [0.003, 10.204, -13.146], [2.079, 7.355, -11.573], [-2.076, 7.355, -11.573], [0.002, 11.993, -11.198], [0.002, 6.073, -11.198], [0.001, 4.538, -9.283], [0.001, 10.458, -9.283], [2.078, 8.857, -9.415], [-2.076, 8.857, -9.415], [0.0, 11.85, -7.239], [0.0, 5.93, -7.239], [-2.077, 7.297, -7.294], [2.078, 7.297, -7.294], [0.0, 10.478, -5.193], [-2.077, 8.88, -5.193], [0.0, 4.557, -5.193], [-2.077, 2.96, -5.193], [-4.154, 5.92, -3.116], [-2.077, 7.283, -3.116], [0.0, 5.92, -3.116], [2.077, 7.283, -3.116], [0.0, 10.478, -1.038], [-2.077, 8.88, -1.038], [0.0, 4.557, -1.038], [-2.077, 2.96, -1.038], [-4.154, 5.92, 1.038], [-2.077, 7.283, 1.038], [0.0, 5.92, 1.038], [2.077, 7.283, 1.038], [0.0, 10.478, 3.116], [-2.077, 8.88, 3.116], [0.0, 4.557, 3.116], [-2.077, 2.96, 3.116], [-4.154, 5.92, 5.193], [-2.077, 7.283, 5.193], [0.0, 5.92, 5.193], [2.077, 7.283, 5.193], [-0.002, 4.548, 7.237], [-0.002, 10.468, 7.237], [2.074, 8.868, 7.292], [-2.08, 8.868, 7.292], [-0.004, 11.777, 9.319], [-0.004, 5.857, 9.319], [-2.082, 7.232, 9.35], [2.073, 7.232, 9.35], [-0.006, 10.525, 11.395], [-0.006, 4.605, 11.395], [-2.083, 8.789, 11.452], [2.071, 8.789, 11.452], [-2.087, 5.379, 13.735], [2.067, 5.378, 13.735], [-1.305, 8.296, 13.89], [-1.305, 2.375, 13.89], [1.284, 2.375, 13.89], [1.284, 8.295, 13.89], [-0.011, 1.475, 14.466], [-0.011, 7.395, 14.466], [-0.011, 3.26, 14.516], [-0.011, 9.18, 14.516], [-0.011, 0.308, 15.707], [-0.011, 6.228, 15.707], [-0.011, 4.442, 15.722], [-0.011, 10.362, 15.722], [2.901, 5.346, 16.602], [-1.253, 5.346, 16.602], [-2.922, 5.346, 16.602], [1.232, 5.346, 16.602], [-2.088, 8.301, 16.501], [2.066, 8.301, 16.501], [-0.011, 10.389, 17.486], [-0.011, 4.469, 17.486], [-0.01, 0.309, 17.482], [-0.01, 6.229, 17.482], [-0.01, 9.193, 18.654], [-0.01, 3.273, 18.654], [-0.01, 7.424, 18.654], [-0.01, 1.504, 18.654], [-1.254, 8.31, 19.528], [-1.254, 2.39, 19.528], [1.234, 8.31, 19.528], [1.234, 2.39, 19.528], [-2.088, 5.342, 19.5], [2.066, 5.342, 19.5], [-0.01, 7.428, 20.41], [-0.01, 1.508, 20.41], [-0.01, 9.196, 20.405], [-0.01, 3.276, 20.405], [-0.01, 6.236, 21.578], [-0.01, 0.316, 21.578], [-0.01, 4.471, 21.568], [-0.01, 10.391, 21.568]]}}], "notes_on_the_results": {"notes": ["in cell 2 the two interfaces together are rich in the semiconductor's anions, as the search could choose among a face's endings and add atoms; a real contact with fewer to draw on could have another barrier", "at electron barriers under 0.17 eV the Fermi level is inside r²SCAN's own conduction band, whose electrons may hold the barrier up", "at hole barriers under 0.05 eV the Fermi level is inside r²SCAN's own valence band, whose holes may hold the barrier up", "in 1 of its 2 cells the two crystals have mixed, so the interface isn't abrupt: the barrier there is that of the mixed layer found, and not of the contact's own crystal and face, and the interface energy includes the heat of that reaction, as far as this thin cell and short search let it go", "the search could add or remove atoms at the chemical potentials given, as if from a reservoir, and the interface energy includes what that gained; had the two crystals been their only source, with pure elements left over or the alloy's proportions shifted, the same cells would give 2.18 J/m², or less if those elements reacted in turn", "the calculated gap is 0.2 to 0.4 eV narrower than the measured one"]}, "run_times": ["structure search with the learned potential PET-MAD, 3 runs (112 to 172 atoms): 767 to 1,223 s each on 16 vCPUs (AMD EPYC).", "r²SCAN relaxation in our DFT code, 2 runs (112 to 172 atoms): 129 to 304 s each on 16 vCPUs (AMD EPYC, Intel Xeon).", "r²SCAN single point in our DFT code (172 atoms): 700 s on 16 vCPUs (AMD EPYC).", "r²SCAN single point in our DFT code (112 atoms): 90 s on 16 vCPUs (AMD EPYC)."]}